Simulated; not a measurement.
{"formula": "TlV3O8", "space_group": "P2_1/m", "property": "phonon spectrum", "method": {"name": "harmonic phonons by finite displacements in r²SCAN", "program": "The DFT code for the forces and phonopy 4.13 for the interpolation, with our own scripts for the force constants and sums", "known_error": "In our tests of r²SCAN on insulators without moments, the highest optical frequency at Γ, without any longitudinal shift, was typically 1.3% from the measured one (91 crystals) and the entropy at 298 K 1.2% (62), with nine in ten within about 6 and 4%, but one soft polar mode was 30% too low."}, "notes": ["The force constants are from frozen waves at 8 distinct wavevectors, on a superlattice that is at least 10 Å across.", "The LO–TO splitting is from Born charges and ε∞ found by perturbation theory with r²SCAN.", "The optical frequencies at Γ are without the shift of the longitudinal modes.", "The sums over the modes are given whether or not the crystal survives to each temperature, and leave out anharmonicity and thermal expansion.", "An instability between the calculated wavevectors could be missed, as could a weak one to a uniform strain.", "The Debye temperature is that of a Debye spectrum with the same mean frequency, and can lie far from the usual one, which rests on the sound waves.", "The dispersion's lines are in the reciprocal axes of the conventional cell, and run from Γ up to the wave that doubles the primitive cell. A point with * is interpolated, which is least sure for the lowest branches, and can make a real mode imaginary. At ζ = 0 the longitudinal modes have their shift for that direction.", "Wavevectors q are in the reciprocal axes of the conventional cell.", "The vibrations are calculated without spin–orbit coupling, which can shift them with such heavy atoms.", "The remaining notes are on the crystal's structure and ground state.", "The gap in r²SCAN is typically 20 to 30% too narrow, by our tests."], "caution": "Some of these results are doubtful; see the notes after them.", "values": {"has_imaginary_modes": null, "highest_frequency_cm-1": 1058, "optical_frequencies_at_gamma_cm-1": [27, 30, 36, 43, 44, 65, 75, 110, 123, 127, 146, 149, 152, 171, 183, 184, 186, 188, 209, 216, 226, 227, 238, 242, 252, 263, 263, 267, 287, 296, 300, 300, 300, 320, 320, 336, 348, 364, 387, 390, 407, 407, 419, 445, 450, 455, 470, 493, 498, 507, 527, 527, 564, 612, 637, 650, 653, 665, 695, 754, 770, 800, 819, 990, 1003, 1013, 1014, 1030, 1035], "highest_longitudinal_frequency_at_gamma_cm-1": 1058, "frequencies_at_zone_boundary_cm-1": {"q = (0, 0, 1/2)": [11, 20, 25, 31, 38, 40, 46, 67, 68, 93, 112, 121, 128, 147, 152, 157, 171, 184, 184, 184, 186, 211, 213, 214, 233, 238, 241, 256, 260, 263, 264, 282, 299, 300, 302, 305, 317, 321, 339, 349, 363, 386, 390, 407, 408, 420, 445, 456, 456, 470, 494, 499, 507, 526, 535, 563, 620, 637, 650, 652, 669, 722, 760, 768, 791, 817, 998, 998, 1013, 1014, 1043, 1052], "q = (1/2, 0, 1/2)": [20, 33, 34, 40, 46, 47, 73, 89, 102, 110, 119, 124, 125, 133, 150, 167, 168, 186, 186, 194, 198, 201, 210, 227, 233, 235, 236, 244, 258, 263, 272, 276, 277, 279, 292, 300, 305, 317, 352, 356, 359, 366, 389, 405, 431, 436, 441, 450, 467, 480, 497, 511, 512, 518, 544, 573, 594, 620, 625, 659, 672, 775, 779, 788, 811, 817, 997, 1004, 1005, 1015, 1033, 1034], "q = (1/2, 0, 0)": [20, 33, 34, 34, 42, 46, 74, 79, 101, 103, 112, 113, 124, 136, 138, 167, 176, 186, 188, 196, 200, 200, 218, 233, 235, 235, 244, 244, 260, 261, 272, 273, 279, 280, 293, 298, 305, 309, 356, 356, 359, 364, 391, 400, 433, 436, 438, 451, 467, 480, 497, 512, 513, 520, 545, 568, 590, 623, 627, 657, 673, 774, 783, 795, 814, 829, 992, 1002, 1007, 1015, 1031, 1033], "q = (0, 1/2, 0)": [25, 25, 29, 29, 37, 37, 64, 64, 77, 77, 101, 101, 136, 136, 161, 161, 170, 170, 186, 186, 200, 200, 219, 219, 225, 225, 245, 245, 264, 264, 288, 288, 297, 297, 313, 313, 325, 325, 360, 360, 364, 364, 399, 399, 420, 420, 444, 444, 465, 465, 508, 508, 525, 525, 581, 581, 635, 635, 659, 659, 686, 686, 780, 780, 812, 812, 1012, 1012, 1019, 1019, 1028, 1028], "q = (1/2, 1/2, 0)": [27, 27, 35, 35, 45, 45, 82, 82, 94, 94, 116, 116, 138, 138, 156, 156, 183, 183, 185, 185, 211, 211, 218, 218, 224, 224, 242, 242, 257, 257, 264, 264, 286, 286, 294, 294, 313, 313, 351, 351, 357, 357, 405, 405, 434, 434, 456, 456, 488, 488, 493, 493, 515, 515, 545, 545, 589, 589, 652, 652, 732, 732, 794, 794, 820, 820, 998, 998, 1013, 1013, 1029, 1029], "q = (1/2, 1/2, 1/2)": [28, 28, 35, 35, 46, 46, 89, 89, 102, 102, 124, 124, 138, 138, 159, 159, 182, 182, 186, 186, 201, 201, 218, 218, 224, 224, 236, 236, 258, 258, 265, 265, 287, 287, 292, 292, 309, 309, 351, 351, 361, 361, 407, 407, 435, 435, 455, 455, 488, 488, 493, 493, 514, 514, 545, 545, 588, 588, 652, 652, 736, 736, 787, 787, 814, 814, 1004, 1004, 1008, 1008, 1032, 1032], "q = (0, 1/2, 1/2)": [29, 29, 31, 31, 47, 47, 63, 63, 78, 78, 105, 105, 139, 139, 160, 160, 173, 173, 186, 186, 199, 199, 212, 212, 231, 231, 247, 247, 261, 261, 286, 286, 298, 298, 316, 316, 322, 322, 355, 355, 362, 362, 397, 397, 420, 420, 447, 447, 464, 464, 508, 508, 524, 524, 582, 582, 625, 625, 661, 661, 677, 677, 764, 764, 808, 808, 1008, 1008, 1017, 1017, 1037, 1037]}, "dispersion_cm-1": {"(ζ, 0, 0)": {"ζ = 0": [0, 0, 0, 27, 30, 36, 44, 47, 69, 75, 110, 123, 127, 146, 149, 152, 171, 183, 184, 186, 188, 209, 216, 226, 230, 242, 247, 252, 263, 263, 267, 287, 300, 300, 300, 320, 320, 336, 348, 360, 372, 387, 390, 407, 407, 439, 445, 455, 470, 493, 493, 498, 507, 527, 542, 564, 627, 637, 650, 653, 665, 754, 754, 800, 811, 819, 990, 1003, 1013, 1027, 1035, 1037], "ζ = 1/4*": [21, 27, 32, 34, 41, 44, 56, 63, 83, 94, 111, 118, 125, 135, 157, 161, 174, 175, 179, 184, 200, 207, 223, 223, 224, 241, 248, 255, 263, 267, 269, 278, 278, 293, 300, 303, 322, 327, 338, 351, 369, 375, 398, 405, 422, 435, 441, 452, 469, 485, 498, 505, 513, 523, 549, 552, 614, 627, 642, 651, 667, 765, 788, 793, 799, 830, 991, 1005, 1008, 1021, 1033, 1035], "ζ = 1/2": [20, 33, 34, 34, 42, 46, 74, 79, 101, 103, 112, 113, 124, 136, 138, 167, 176, 186, 188, 196, 200, 200, 218, 233, 235, 235, 244, 244, 260, 261, 272, 273, 279, 280, 293, 298, 305, 309, 356, 356, 359, 364, 391, 400, 433, 436, 438, 451, 467, 480, 497, 512, 513, 520, 545, 568, 590, 623, 627, 657, 673, 774, 783, 795, 814, 829, 992, 1002, 1007, 1015, 1031, 1033]}, "(0, ζ, 0)": {"ζ = 0": [0, 0, 0, 30, 35, 36, 43, 44, 65, 77, 110, 123, 127, 146, 149, 152, 171, 183, 184, 186, 188, 209, 216, 226, 227, 238, 242, 255, 263, 267, 276, 287, 296, 300, 300, 320, 320, 329, 339, 364, 364, 387, 390, 407, 419, 419, 445, 450, 455, 472, 498, 507, 527, 527, 564, 612, 631, 637, 650, 665, 675, 695, 770, 792, 800, 819, 1003, 1013, 1014, 1021, 1030, 1035], "ζ = 1/4*": [12, 24, 25, 28, 35, 42, 51, 52, 65, 79, 110, 112, 129, 145, 153, 154, 171, 179, 185, 187, 192, 207, 215, 225, 225, 234, 238, 253, 263, 270, 279, 287, 297, 300, 301, 319, 322, 331, 343, 362, 363, 381, 391, 405, 420, 420, 445, 445, 460, 469, 502, 509, 526, 527, 568, 601, 632, 637, 654, 663, 679, 692, 772, 789, 805, 817, 1008, 1013, 1014, 1022, 1030, 1032], "ζ = 1/2": [25, 25, 29, 29, 37, 37, 64, 64, 77, 77, 101, 101, 136, 136, 161, 161, 170, 170, 186, 186, 200, 200, 219, 219, 225, 225, 245, 245, 264, 264, 288, 288, 297, 297, 313, 313, 325, 325, 360, 360, 364, 364, 399, 399, 420, 420, 444, 444, 465, 465, 508, 508, 525, 525, 581, 581, 635, 635, 659, 659, 686, 686, 780, 780, 812, 812, 1012, 1012, 1019, 1019, 1028, 1028]}, "(0, 0, ζ)": {"ζ = 0": [0, 0, 0, 27, 30, 36, 43, 44, 75, 94, 110, 123, 127, 146, 150, 152, 171, 183, 184, 186, 188, 209, 216, 226, 228, 239, 242, 252, 263, 263, 267, 287, 300, 300, 300, 301, 320, 320, 336, 348, 364, 387, 390, 407, 407, 420, 445, 455, 456, 470, 493, 498, 507, 527, 538, 564, 621, 637, 650, 653, 665, 720, 754, 775, 800, 819, 990, 1003, 1013, 1014, 1035, 1058], "ζ = 1/4*": [7, 16, 24, 29, 37, 38, 41, 45, 84, 87, 111, 123, 127, 147, 152, 153, 171, 183, 184, 186, 187, 210, 215, 219, 231, 239, 241, 254, 263, 263, 264, 285, 299, 300, 301, 303, 318, 320, 337, 348, 364, 387, 390, 407, 408, 420, 445, 455, 456, 470, 494, 499, 507, 527, 537, 564, 620, 637, 650, 652, 667, 721, 757, 771, 796, 818, 992, 1002, 1012, 1015, 1038, 1056], "ζ = 1/2": [11, 20, 25, 31, 38, 40, 46, 67, 68, 93, 112, 121, 128, 147, 152, 157, 171, 184, 184, 184, 186, 211, 213, 214, 233, 238, 241, 256, 260, 263, 264, 282, 299, 300, 302, 305, 317, 321, 339, 349, 363, 386, 390, 407, 408, 420, 445, 456, 456, 470, 494, 499, 507, 526, 535, 563, 620, 637, 650, 652, 669, 722, 760, 768, 791, 817, 998, 998, 1013, 1014, 1043, 1052]}}, "density_of_states": {"bin_width_cm-1": 100, "percent_of_modes": [13, 15, 19, 11, 11, 9, 6, 5, 3, 1, 7]}, "mean_frequency_cm-1": 390, "mean_frequency_by_element_cm-1": {"Tl": 37, "V": 363, "O": 444}, "debye_temperature_of_the_mean_frequency_K": 748, "widest_gap_cm-1": 159, "branch_groups": [{"branches": 66, "range_cm-1": [0, 831], "kinetic_energy_percent": {"O": 66, "V": 25}}, {"branches": 6, "range_cm-1": [990, 1058], "kinetic_energy_percent": {"O": 74, "V": 25}}], "zero_point_energy_meV_per_atom": 72.5, "vibrational_free_energy_meV_per_atom": {"50 K": 72, "100 K": 69, "200 K": 57, "298 K": 38, "600 K": -54, "1000 K": -231}, "vibrational_entropy_J_per_K_mol_atoms": {"50 K": 3.2, "100 K": 7.3, "200 K": 15.2, "298 K": 21.8, "600 K": 36.3, "1000 K": 48.2}, "isochoric_heat_capacity_J_per_K_mol_atoms": {"50 K": 4.0, "100 K": 8.3, "200 K": 14.7, "298 K": 18.3, "600 K": 22.6, "1000 K": 24.0}, "isochoric_specific_heat_at_298_K_J_per_g_K": 0.452, "mean_on_site_force_constant_N_per_m": {"Tl": 22, "V": 612, "O": 254}, "rms_displacement_along_one_axis_at_298_K_Å": null, "rms_displacement_along_one_axis_at_0_K_Å": null, "rms_displacement_by_axis_at_298_K_Å": null}, "structure": {"cell": {"a": 5.016, "b": 8.409, "c": 7.85, "beta": 98.09}, "sites": [["Tl", "2e", 0.0274, 0.25, 0.4418], ["V", "2e", 0.0746, 0.25, 0.9291], ["V", "4f", 0.4442, 0.5544, 0.1838], ["O", "2e", 0.4114, 0.25, 0.7454], ["O", "2e", 0.8896, 0.25, 0.0777], ["O", "4f", 0.1207, 0.6005, 0.2262], ["O", "4f", 0.3185, 0.0879, 0.9946], ["O", "4f", 0.4232, 0.5634, 0.6688]], "relaxed_in": "r²SCAN", "starting_structure": "a measured one from the Crystallography Open Database"}, "ground_state": {"method": "r²SCAN", "program": "dft", "energy_above_hull_meV_per_atom": 0, "magnetic_order": "none"}, "notes_on_the_results": {"notes": ["The mode of 11 cm⁻¹ at q = (0, 0, 1/2) is within the calculation's noise of zero, and so might be imaginary.", "The zone's boundary is listed only where a wave doubles the cell. The softest mode there has 45% of its kinetic energy on V, 38% on O and 17% on Tl, and moves the atoms mostly along b.", "A mode at Γ or on the zone's boundary is too soft, beside the calculation's noise, to be sure of its frequency or that it's real, so the displacements are unsettled and may be far off, and the sums at 50 to 200 K are less sure than the rest.", "The remaining notes are on the crystal's structure and ground state.", "Learned potentials relaxed some other structures of this formula and put them higher, and DFT didn't calculate them, so one may still be lower."]}, "run_times": {"this_property": ["r²SCAN single point, 178 runs: from 15 s (24 atoms, 96 k-points) to 2.3 min (48 atoms, 48 k-points) on 16 vCPUs, summing to 2.7 h.", "r²SCAN DFPT permittivity and Born charges with their ground state (24 atoms, 48 k-points, further k-points of its own for the field's response): 3 s on one H100 GPU.", "phonopy, phonon spectrum and thermal properties from given force constants (24 atoms): 7 s on 4 vCPUs (AMD EPYC).", "phonopy, phonon density of states from given force constants (24 atoms): 3 s on 4 vCPUs (AMD EPYC).", "phonopy, phonon dispersion from given force constants (24 atoms): 1 s on 4 vCPUs (AMD EPYC).", "Together these used 43 vCPU-hours and 3 s of an H100."]}}